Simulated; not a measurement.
{"formula": "FePd15Sn4", "space_group": "P4/mmm", "property": "magnetocrystalline anisotropy and orbital moments", "method": {"name": "r²SCAN with spin–orbit coupling, in the projected form, by second variation, summed by tetrahedra", "program": "dft", "known_error": "On 20 ferromagnetic metals in our tests, given their measured structures and orders, it had the measured easy direction for 16 and the anisotropy constant within a factor of two for 10, but another order can reverse its sign. r²SCAN has no unique form for spins that can tilt. On 60 random magnets with small cells, in the DFT code but with smearing, older PAW data and coarser k-meshes, the spin–orbit part in its multicollinear form, which we trust less, differed from the projected form's by a median of 21%, and had the other sign for 6. In the projected form, second variation came within 10% of self-consistent runs for 56 of the 58 of those that had both."}, "notes": ["The anisotropy is for 0 K, and includes the dipolar energy. We haven't tested the orbital moments against measurements.", "An element's sites are numbered as they come in the structure.", "The remaining notes are on the crystal's structure and ground state.", "r²SCAN puts the magnetic metals Cr, Fe and Co too low in energy beside many of their compounds, so one that has been made can seem unstable, most of all where that element is among its competing phases.", "r²SCAN can give a metal moments that are too large, or that the real one lacks, and can choose the wrong order."], "caution": "The crystal's structure or ground state is in some doubt; see the notes after the results.", "values": {"anisotropy_constant_MJ_per_m3": -0.28, "anisotropy_energy_meV_per_magnetic_atom": -0.54, "easy_plane_at_right_angles_to": "c", "direction_is_clear_of_the_k_point_error": true, "spin_magnetisation_T": 0.18, "orbital_moments_μB": {"spins along c": {"Fe": 0.06, "Pd1": 0.033, "Pd3": 0.003, "Pd5": 0.02, "Pd6": 0.002}, "spins along a": {"Fe": 0.059, "Pd1": 0.033, "Pd3": 0.006, "Pd5": 0.021, "Pd6": 0.002}}}, "structure": {"cell": {"a": 3.984, "c": 19.79}, "sites": [["Fe", "1a", 0, 0, 0], ["Pd", "1c", 0.5, 0.5, 0], ["Pd", "2e", 0, 0.5, 0.5], ["Pd", "2h", 0.5, 0.5, 0.1957], ["Pd", "2h", 0.5, 0.5, 0.3984], ["Pd", "4i", 0, 0.5, 0.0934], ["Pd", "4i", 0, 0.5, 0.2968], ["Sn", "2g", 0, 0, 0.1947], ["Sn", "2g", 0, 0, 0.3984]], "relaxed_in": "r²SCAN", "starting_structure": "a calculated one from the Alexandria database"}, "ground_state": {"method": "r²SCAN", "program": "dft", "energy_above_hull_meV_per_atom": 11, "magnetic_order": "ferromagnetic", "kind_of_order_is_decided_in_this_method": false}, "notes_on_the_results": {"notes": ["Spin–orbit coupling is added to the collinear state by second variation. In r²SCAN the spin moments within atomic spheres are Fe 3.64, Pd1 0.28, Pd3 0.06, Pd5 0.20 μB.", "The spins lie in the plane at right angles to c. Along c they cost 0.54 meV per magnetic atom more, so K = −0.277 MJ/m³, to within about 0.033 from the k-points and how they are summed.", "In meV per magnetic atom, the energy along a less that along c is made of −0.336 from spin–orbit coupling in second variation with smearing, −0.127 from removing the smearing and −0.080 from the dipolar fields between the atoms (without a sample's shape). Half the change in each element's spin–orbit energy is Fe +0.044, Pd −0.242, Sn −0.091. That splits what two elements cause together equally between them, and would add up to the first part if second order were exact.", "Orbital moments are means over a site's atoms, projected on orthogonalised (Löwdin) atomic orbitals, in second variation, and positive where parallel to the atom's spin.", "The anisotropy field 2|K|/M would be 3.89 T, but no field, magnetic hardness or energy product is given as a value where μ₀M is under 0.2 T.", "The dipolar part is summed over the spin density of the run without spin–orbit coupling. It leaves out each atom's field on itself, taking an atom to be all the points that lie nearest to it.", "In its projected form, r²SCAN sees the spin density only along the direction that is being tested, so a tilt of the spins away from that direction has no exchange field.", "The finest k-mesh has 1,296 points. The directions' energies are summed on it by tetrahedra, which have no smearing but converge more slowly with the k-mesh. The density, the spin and orbital moments and the elements' shares have a Gaussian smearing of 0.1 eV. The PAW data and the cutoff, of 561 eV, are the defaults of the DFT code.", "The remaining notes are on the crystal's structure and ground state.", "The magnetic order is undecided, since the lowest states are too close to rank with confidence."]}, "run_times": {"this_property": ["r²SCAN single point (20 atoms, 162 k-points, spin-polarised): 61 s on 8 vCPUs (Intel Xeon).", "NumPy and SciPy, dipolar sum over the spin density: 16 s on 8 vCPUs (Intel Xeon).", "r²SCAN single point with force-theorem magnetic anisotropy, continued from the converged state, 2 runs (20 atoms, 162 k-points, spin-polarised): 3.2 min and 9.3 min (1,296-point k-mesh for the non-self-consistent bands) on 8 vCPUs (Intel Xeon).", "Together these used 1.8 vCPU-hours."]}}